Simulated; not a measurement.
{"formula": "Sr7Hf(BO3)6", "space_group": "R-3", "property": "core-level shift in X-ray photoemission", "of": {"line": "O 1s", "reference": "IrO₂, in space group 136"}, "method": {"name": "r²SCAN without spin–orbit coupling, with a core electron taken out of one atom in a supercell of 64 atoms, and the valence electrons relaxed (ΔSCF). Our own script subtracts the reference crystal's result", "program": "VASP 6.6.1, with our DFT code and pydefect 0.10.1 for a charged supercell's images", "known_error": "In our tests on 16 lines of oxides with a gap, 11 shifts were 0.4 to 1.5 eV above the measured ones, by 1.1 on average, and the others, which were Ti's and those of the narrow-gap Bi₂O₂Se, were up to 0.8 below them."}, "notes": ["The hole leaves the supercell charged. The screening part includes a correction of +0.73 eV for its periodic images, with the electrons' permittivity of 3.0 that our DFT code gives in r²SCAN.", "Counted from the valence band's top, as the known error's measurements of such crystals are too, a shift tells as much of that top as of the atom's charge. Counted from the Fermi level, as most spectra are, the line would lie higher by up to that top's real distance from the conduction band. The top is r²SCAN's, whose error differs between kinds of state, so a small shift between two crystals with unlike tops may be the functional's.", "The sites of O are numbered as the structure lists them, and a value without a site is the mean over its atoms.", "A positive shift is a higher binding energy than the reference's. The initial-state part is from the level's depth in the ground state, and the screening part is positive where the hole is screened less well than in the reference. Satellites, vibrations and surfaces are left out.", "The level's depth is from the crystal's own cell, and the screening part from two runs of the supercell with the same settings, with the hole and without. There the hole's atom is a species of its own, and the others may have softer PAW files.", "The reference was calculated at its measured structure.", "The remaining notes are on the crystal's structure and ground state.", "The gap in r²SCAN is typically 20 to 30% too narrow, by our tests."], "values": {"binding_energy_from_the_valence_band_top_eV": 528.83, "binding_energy_shift_eV": -1.17, "initial_state_part_eV": -3.68, "screening_part_eV": 2.51, "binding_energy_from_the_valence_band_top_by_site_eV": {"O1": 528.62, "O2": 529.27, "O3": 528.6}, "binding_energy_shift_by_site_eV": {"O1": -1.38, "O2": -0.73, "O3": -1.4}, "initial_state_part_by_site_eV": {"O1": -3.92, "O2": -3.15, "O3": -3.98}, "screening_part_by_site_eV": {"O1": 2.53, "O2": 2.42, "O3": 2.58}, "counted_from": "the valence band's top", "reference_counted_from": "the Fermi level"}, "structure": {"cell": {"a": 12.497, "c": 9.413}, "sites": [["Sr", "3a", 0, 0, 0], ["Sr", "18f", 0.0406, 0.4628, 0.316], ["Hf", "3b", 0, 0, 0.5], ["B", "18f", 0.0553, 0.1988, 0.2429], ["O", "18f", 0.0067, 0.7428, 0.7992], ["O", "18f", 0.0399, 0.1561, 0.3844], ["O", "18f", 0.0475, 0.8669, 0.1581]], "relaxed_in": "r²SCAN", "starting_structure": "a calculated one from the Materials Cloud three-dimensional crystals database, as copied in the data set Massive Atomic Diversity"}, "ground_state": {"method": "r²SCAN", "program": "our DFT code", "energy_above_hull_meV_per_atom": 0, "magnetic_order": "none"}, "run_times": {"this_property": ["Our DFT code, r²SCAN DFPT permittivity and Born charges with their ground state (32 atoms, 3×3×3 k-mesh, further k-points of its own for the field's response): 23 s on 16 vCPUs (AMD EPYC).", "pydefect, image-charge correction: 2 s on 4 vCPUs (AMD EPYC).", "Its runs, timed or not, include those on its reference."]}}